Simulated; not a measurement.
{"material": "amorphous Hf₄₅Zr₃₇Sc₁₈ oxide", "nominal_atomic_percent": {"Hf": 15.46, "O": 65.64, "Sc": 6.19, "Zr": 12.71}, "how_its_cells_were_made": "The learned potential PET-MAD-S 1.6 cooled 6 melts of about 98 atoms (starting temperature 4200 to 4500 K) at 93 to 99 K/ps, with its pressure corrected to DFT's, to 45% of their starting temperature, and then to 300 K in a few ps. VASP, in r²SCAN+rVV10 without spin, then relaxed each glass's atoms and volume at 0 K. Springs kept the hot anions from pairing. So fast a quench leaves more disorder than a real glass has, and the composition may really crystallise or unmix.", "cells": 6, "density": {"method": "The volume that VASP's r²SCAN+rVV10 gave after the learned potential's quench.", "known_error": "It was 4% from the measured density (root mean square) in 45 oxide glasses and dense films.", "g_per_cm3": 7.28}, "thermal_conductivity": {"method": "Calculated by the harmonic theory of Allen and Feldman, in r²SCAN+rVV10 without spin, by our plane-wave PAW DFT code. That relaxed each cell's atoms again at its volume, to 0.003 eV/Å, and found its force constants by perturbation theory, at 500 eV and Γ. They were interpolated to 4×4×4 wavevectors, with the long-ranged forces of the Born charges. A mode's diffusivity sums its couplings to the others by the heat flux, and we gave that sum's delta function a Gaussian's standard deviation of 1.1 to 1.2 meV, which is four spacings of the lower half of the modes. The modes have Bose–Einstein statistics, and the structure is frozen at every temperature. Anharmonicity, the long free paths of sound waves, any electrons' heat and a film's interfaces are left out.", "known_error": "It usually reads low, and it failed its check on films. For about 55 bulk oxide glasses at room temperature, it gave a median 0.8 of the measured value, and 0.65 to 1.1 for eight in ten. About a quarter of those were measured as diffusivities, which we multiplied by our own heat capacities. For 19 oxide and nitride films the median was 0.8 too, but that range was 0.5 to 1.6, and it predicted the changes between one laboratory's films no better than assuming none. In–Zn and In–Ga–Zn oxides read 0.45 to 0.75, and no oxide of Hf or Zr could be checked. Other temperatures are nearly unchecked, and the cold values can be much lower still, as Si₃N₄'s was at 100 K.", "numerical_tests": "In tests on three to fourteen oxide cells each, other k-points, a higher cutoff or HSE06 moved the value at 300 K by under 2%. Twice the atoms moved Al₂O₃'s by 2%, and SiO₂'s by −1 ± 8%. VASP's force constants, with our own sum, agreed within 3% in two cells.", "cautions": ["Some of these results are doubtful; see the notes after them."], "at_300_k_w_per_m_k": 0.945, "its_standard_error_over_the_cells": 0.02, "by_cell_at_300_k_w_per_m_k": {"1": 0.957, "2": 0.933, "3": 1.02, "4": 0.95, "5": 0.909, "6": 0.899}, "thermal_diffusivity_at_300_k_mm2_per_s": 0.361, "by_temperature_w_per_m_k": {"100 K": 0.439, "150 K": 0.63, "200 K": 0.773, "250 K": 0.874, "300 K": 0.945, "400 K": 1.03, "500 K": 1.08, "600 K": 1.11}, "notes_on_the_results": {"cautions": ["In cell 3, some interpolated modes away from Γ are imaginary, and are left out."]}}, "minimum_thermal_conductivity": {"method": "Cahill and Pohl's formula, for comparison, with the speeds of sound from Voigt's averages of VASP's r²SCAN+rVV10 elastic constants. For those a learned potential proposed how the ions follow a strain.", "known_error": "For about 75 oxides and nitrides, the value at 300 K was a median 1.0 times the measured one, and 0.7 to 1.6 for eight in ten. Such cells' Young's moduli average about a fifth under the measured ones, so the speeds are probably a tenth low.", "longitudinal_and_transverse_speeds_km_per_s": [5.42, 2.8], "at_300_k_w_per_m_k": 1.0, "at_high_temperature_w_per_m_k": 1.2}, "thermodynamics": {"method": "Our harmonic sums over the same r²SCAN+rVV10 modes of our DFT code, at constant volume.", "known_error": "They weren't checked against measurements. They leave out anharmonicity, expansion, the glass transition and the configurational entropy.", "heat_capacity_j_per_g_k": {"100 K": 0.14, "150 K": 0.219, "200 K": 0.281, "250 K": 0.327, "300 K": 0.36, "400 K": 0.402, "500 K": 0.425, "600 K": 0.439}, "vibrational_entropy_at_300_k_j_per_k_and_mole_of_atoms": 19.2, "zero_point_energy_mev_per_atom": 68.1}, "vibrations": {"method": "Our sums over the same harmonic r²SCAN+rVV10 modes and Allen–Feldman diffusivities of our DFT code, with the cells pooled. A participation ratio is 1 where all atoms share a mode's energy equally.", "known_error": "They weren't checked against measurements. In four cells of various glasses, VASP's wavenumbers agreed within about 5 cm⁻¹ (root mean square). So small a cell describes the lowest band poorly, and overstates a localised mode's participation ratio.", "columns": ["per cent of the modes", "their mean diffusivity in mm²/s", "per cent of the conductivity at 300 K", "their mean participation ratio at Γ", "per cent of the infrared intensity at Γ, by the Born charges of every cell"], "by_wavenumber_per_cm": {"0 to 50": [1.4, 1.003, 5.1, 0.15, 0.2], "50 to 100": [6.5, 0.512, 12.0, 0.22, 0.9], "100 to 150": [8.9, 0.417, 13.2, 0.26, 1.6], "150 to 200": [8.4, 0.391, 11.4, 0.34, 3.7], "200 to 250": [8.3, 0.356, 9.8, 0.39, 7.4], "250 to 300": [8.2, 0.332, 8.6, 0.4, 12.0], "300 to 350": [8.0, 0.311, 7.4, 0.4, 15.7], "350 to 400": [7.8, 0.32, 7.0, 0.39, 15.6], "400 to 450": [8.0, 0.326, 6.8, 0.39, 14.8], "450 to 500": [7.7, 0.311, 5.8, 0.37, 10.5], "500 to 550": [7.2, 0.289, 4.6, 0.35, 7.0], "550 to 600": [5.7, 0.265, 3.0, 0.31, 4.2], "600 to 650": [3.7, 0.238, 1.6, 0.3, 1.8], "650 to 700": [3.8, 0.283, 1.7, 0.28, 1.5], "700 to 750": [3.7, 0.248, 1.3, 0.25, 1.6], "750 to 800": [2.5, 0.151, 0.5, 0.14, 1.1], "800 to 850": [0.4, 0.121, 0.1, 0.05, 0.3], "850 to 900": [0.1, 0.084, 0.0, 0.02, 0.2]}}, "dielectric_response": {"method": "Perturbation theory in r²SCAN+rVV10 by our DFT code, on a shifted 2×2×2 mesh, with the ions' part from the harmonic modes at Γ. One soft mode can dominate that part in a cell, so these are medians over every cell.", "known_error": "These weren't themselves checked against measurements. In 356 oxide cells both constants were a median 2% above those of a method in VASP, whose static constant erred by about 25% against measured oxides. That one was 1.6 to 1.8 times too high for five of nine films with much La or Zr, and only 0.4 to 0.6 of the four highest measured constants, those of Nb₂O₅, SrTa₂O₆, LaLuO₃ and a bismuth borate.", "electronic_dielectric_constant": 4.61, "static_dielectric_constant": 22.7, "mean_born_charges_e": {"Hf": 5.05, "O": -2.55, "Sc": 3.87, "Zr": 5.16}}, "run_times": ["r²SCAN+rVV10 relaxation, perturbation theory with a field and Allen–Feldman sums in our DFT code, 6 runs (96 to 102 atoms): 611 to 721 s each on 16 vCPUs (AMD EPYC)."]}